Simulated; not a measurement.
{"formula": "BaYS2F", "space_group": "P4/mmm", "property": "phonon spectrum", "method": {"name": "harmonic phonons by finite displacements in r²SCAN+rVV10", "program": "Our DFT code for the forces and phonopy 4.13 for the interpolation, with our own scripts for the force constants and sums", "known_error": "In our tests of r²SCAN, 11 of 136 crystals with a measured structure had an imaginary mode, and in 7 crystals whose lowest mode was at 20i to 73i cm⁻¹, VASP's lay within 9 cm⁻¹ of it."}, "notes": ["The force constants are from frozen waves at 10 distinct wavevectors, on a superlattice that is at least 17 Å across.", "The LO–TO splitting is from Born charges and ε∞ found by perturbation theory in our DFT code with r²SCAN.", "The optical frequencies at Γ are without the shift of the longitudinal modes.", "The zone's boundary is listed only where a wave doubles the cell.", "The dispersion's lines are in the reciprocal axes of the conventional cell, and run from Γ up to the wave that doubles the primitive cell. A point with * is interpolated, which is least sure for the lowest branches, and can make a real mode imaginary. At ζ = 0 the longitudinal modes have their shift for that direction.", "A negative frequency is an imaginary one.", "The remaining notes are on the crystal's structure and ground state.", "The gap in r²SCAN+rVV10 is typically 20 to 30% too narrow, by our tests."], "caution": "Some of these results are doubtful; see the notes after them.", "values": {"has_imaginary_modes": true, "most_imaginary_frequency_cm-1": -47, "most_imaginary_at": "A", "highest_frequency_cm-1": 545, "optical_frequencies_at_gamma_cm-1": [33, 33, 65, 77, 106, 106, 120, 137, 137, 329, 329, 464], "highest_longitudinal_frequency_at_gamma_cm-1": 518, "frequencies_at_zone_boundary_cm-1": {"A": [-47, -47, -22, 57, 57, 80, 181, 181, 186, 202, 202, 269, 307, 359, 528], "R": [29, 49, 50, 80, 95, 126, 127, 132, 149, 192, 209, 269, 322, 344, 533], "M": [34, 34, 49, 56, 90, 111, 111, 119, 119, 215, 230, 230, 308, 386, 464], "Z": [38, 38, 76, 76, 114, 125, 131, 131, 136, 136, 166, 269, 325, 325, 545], "X": [40, 48, 52, 65, 85, 101, 110, 116, 122, 138, 155, 249, 327, 370, 464]}, "dispersion_cm-1": {"(ζ, 0, 0)": {"ζ = 0": [0, 0, 0, 33, 60, 65, 77, 106, 111, 120, 137, 208, 329, 394, 464], "ζ = 1/8*": [17, 20, 37, 41, 65, 71, 80, 109, 117, 120, 137, 211, 328, 393, 464], "ζ = 1/4*": [32, 33, 45, 65, 65, 88, 94, 115, 119, 133, 138, 221, 327, 388, 464], "ζ = 3/8*": [38, 44, 51, 65, 80, 97, 106, 117, 121, 138, 149, 238, 327, 377, 464], "ζ = 1/2": [40, 48, 52, 65, 85, 101, 110, 116, 122, 138, 155, 249, 327, 370, 464]}, "(ζ, ζ, 0)": {"ζ = 0": [0, 0, 0, 33, 60, 65, 77, 106, 111, 120, 137, 208, 329, 394, 464], "ζ = 1/8*": [25, 26, 52, 54, 65, 74, 83, 106, 119, 120, 148, 213, 327, 393, 464], "ζ = 1/4": [29, 43, 61, 71, 88, 96, 97, 98, 118, 156, 181, 224, 321, 391, 464], "ζ = 3/8*": [32, 45, 48, 72, 84, 107, 112, 113, 114, 196, 216, 231, 312, 387, 464], "ζ = 1/2": [34, 34, 49, 56, 90, 111, 111, 119, 119, 215, 230, 230, 308, 386, 464]}, "(0, 0, ζ)": {"ζ = 0": [0, 0, 0, 33, 33, 77, 87, 106, 106, 137, 137, 189, 329, 329, 518], "ζ = 1/8*": [18, 18, 43, 43, 53, 87, 110, 110, 115, 137, 137, 193, 329, 329, 524], "ζ = 1/4*": [25, 25, 63, 63, 83, 107, 118, 118, 137, 137, 157, 215, 328, 328, 536], "ζ = 3/8*": [33, 33, 74, 74, 104, 120, 127, 127, 136, 136, 166, 252, 326, 326, 543], "ζ = 1/2": [38, 38, 76, 76, 114, 125, 131, 131, 136, 136, 166, 269, 325, 325, 545]}}, "density_of_states": {"bin_width_cm-1": 40, "percent_of_modes": [6, 22, 15, 16, 11, 7, 2, 3, 7, 3, 0, 1, 2, 3], "percent_imaginary": 1.3}, "mean_frequency_cm-1": null, "zero_point_energy_meV_per_atom": null, "vibrational_entropy_J_per_K_mol_atoms": null, "isochoric_heat_capacity_J_per_K_mol_atoms": null}, "structure": {"cell": {"a": 5.328, "c": 4.324}, "sites": [["Ba", "1a", 0, 0, 0], ["Y", "1d", 0.5, 0.5, 0.5], ["S", "2e", 0, 0.5, 0.5], ["F", "1c", 0.5, 0.5, 0]], "relaxed_in": "r²SCAN+rVV10", "starting_structure": "a calculated one from the Alexandria database"}, "ground_state": {"method": "r²SCAN+rVV10", "program": "our DFT code", "energy_above_hull_meV_per_atom": 48, "magnetic_order": "none"}, "notes_on_the_results": {"notes": ["There are imaginary modes at 1 of the 10 wavevectors that were calculated. The lowest calculated mode is 47i cm⁻¹ at A. It has 50% of its kinetic energy on F, 35% on S and 16% on Ba. F moves furthest. So the crystal would distort at 0 K, unless zero-point motion prevents it. Heat can make such a structure stable, which harmonic phonons can't show.", "The sums over the modes don't count as values, since they need every mode to be real. With every imaginary mode, which is 1.3% of all, taken as a real one of the same size, the sums over the zone give a mean frequency of 171 cm⁻¹, a zero-point energy of 31.9 meV per atom, and at 298 K an entropy of 38.0 and a heat capacity of 23.0 J/(K·mol of atoms). The lowest gap in the spectrum runs from 269 to 307 cm⁻¹."]}, "run_times": {"this_property": ["Our DFT code, r²SCAN+rVV10 single point, 9 runs (5 atoms, 256 k-points): 10 to 18 s each on 4 vCPUs (AMD EPYC), summing to 2.3 min.", "Our DFT code, r²SCAN+rVV10 single point, 27 runs: from 8 s (10 atoms, 128 k-points) to 21 s (20 atoms, 64 k-points) on 16 vCPUs (AMD EPYC), summing to 6.7 min.", "Our DFT code, r²SCAN DFPT permittivity and Born charges with their ground state (5 atoms, 175 k-points, further k-points of its own for the field's response): 17 s on 4 vCPUs (AMD EPYC).", "phonopy, phonon spectrum and thermal properties from given force constants (5 atoms): 1 s on 4 vCPUs (Intel Xeon).", "phonopy, phonon density of states from given force constants (5 atoms): 1 s on 4 vCPUs (Intel Xeon).", "phonopy, phonon dispersion from given force constants (5 atoms): 1 s on 4 vCPUs (Intel Xeon).", "Together these used 2.0 vCPU-hours."]}}